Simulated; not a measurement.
{"formula": "CsCrI3", "space_group": "Pbcn", "property": "Bader charges", "method": {"name": "r²SCAN+U+rVV10 (U = 1 eV on Cr), with Bader's analysis of the density", "program": "our DFT code", "known_error": "In our tests on over 100 crystals, our DFT code's and VASP's mean charges of an element differed by 0.01 e in the median, and by about 0.3 e at most, in perchlorates, where our DFT code's match a calculation with all the electrons."}, "notes": ["A Bader charge is not an oxidation state: in a salt it's usually smaller, and in an alloy it also counts how the atoms share the space.", "Our own script averages the atoms' charges, and gives any maximum of the density on a bond between two like atoms of a non-metal or metalloid to those atoms.", "The values leave out spin–orbit coupling.", "The remaining notes are on the crystal's structure and ground state.", "In our tests on five chlorides and bromides, the gap in r²SCAN with a U was up to 1.5 eV too narrow.", "r²SCAN+U+rVV10 can choose the wrong magnetic order, or give one to a crystal that really has none."], "structure": {"cell": {"a": 8.145, "b": 13.855, "c": 6.936}, "sites": [["Cs", "4c", 0, 0.3357, 0.25], ["Cr", "4a", 0, 0, 0], ["I", "4c", 0, 0.841, 0.25], ["I", "8d", 0.25, 0.0858, 0.2122]], "relaxed_in": "r²SCAN+U+rVV10 (U = 1 eV on Cr)", "starting_structure": "a calculated one from the Materials Project"}, "values": {"mean_charges_e": {"Cs": 0.84, "Cr": 1.12, "I": -0.65}, "mean_basin_volumes_Å3": {"Cs": 40.5, "Cr": 13.5, "I": 47.2}}, "ground_state": {"method": "r²SCAN+U+rVV10", "program": "our DFT code", "energy_above_hull_meV_per_atom": 0, "magnetic_order": "antiferromagnetic"}, "run_times": {"this_property": ["Our DFT code, r²SCAN+U+rVV10 single point with Bader charges (20 atoms, 48 k-points, spin-polarised): 91 s on 16 vCPUs (AMD EPYC)."]}}